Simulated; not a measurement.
{"formula": "GaSbO4", "space_group": "P2_1/c", "property": "Bader charges", "method": {"name": "r²SCAN, with Bader's analysis of the density", "program": "our DFT code", "known_error": "In our tests on over 100 crystals, our DFT code's and VASP's mean charges of an element differed by 0.01 e in the median, and by about 0.3 e at most, in perchlorates, where our DFT code's match a calculation with all the electrons."}, "notes": ["A Bader charge is not an oxidation state: in a salt it's usually smaller, and in an alloy it also counts how the atoms share the space.", "Our own script averages the atoms' charges, and gives any maximum of the density on a bond between two like atoms of a non-metal or metalloid to those atoms.", "The values leave out spin–orbit coupling.", "The remaining notes are on the crystal's structure and ground state.", "The gap in r²SCAN is typically 20 to 30% too narrow, by our tests."], "values": {"mean_charges_e": {"Ga": 2.06, "Sb": 3.12, "O": -1.29}, "mean_basin_volumes_Å3": {"Ga": 7.0, "Sb": 8.8, "O": 12.3}}, "structure": {"cell": {"a": 5.514, "b": 4.626, "c": 5.552, "beta": 113.59}, "sites": [["Ga", "2a", 0, 0, 0], ["Sb", "2d", 0.5, 0, 0.5], ["O", "4e", 0.1561, 0.193, 0.3457], ["O", "4e", 0.3465, 0.6982, 0.6528]], "relaxed_in": "r²SCAN", "starting_structure": "a calculated one from the Alexandria database"}, "ground_state": {"method": "r²SCAN", "program": "our DFT code", "energy_above_hull_meV_per_atom": 0, "magnetic_order": "none"}, "run_times": {"this_property": ["Our DFT code, r²SCAN single point with Bader charges (12 atoms, 288 k-points): 19 s on 4 vCPUs (AMD EPYC)."]}}